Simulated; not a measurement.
{"formula": "HfF4", "space_group": "C2/c", "property": "lattice thermal conductivity", "of": {"temperature_K": 300}, "method": {"name": "the phonons' Boltzmann equation with three-phonon, four-phonon and isotope scattering, and wave-like tunnelling between branches, on forces from r²SCAN", "program": "The DFT code, phono3py 4.13 and FourPhonon 1.3, with our own scripts for the force constants", "known_error": "In our test of r²SCAN near 300 K on 7 crystals with such strongly damped phonons, it was typically a factor of 1.4 from the measured value, and mostly too low."}, "notes": ["The conductivity is a mean over directions, for the perfect lattice as it is at 0 K, whether or not that survives to this temperature.", "The force constants were fitted to the forces in 70 randomly displaced supercells, with Born charges found by perturbation theory with r²SCAN.", "The strongest bonds set the cubic forces' share, which says little of a loosely held atom.", "The carriers' medians are weighted by the heat that each mode carries, and that of the free path needn't be the product of the other two. These medians follow whichever modes still carry the heat, so more scattering can raise them.", "Branches are counted from the lowest at each wavevector.", "The phonons' mesh has 210 wavevectors, and a listed mode's share of the heat is that of all its equivalent wavevectors together. The modes nearest Γ also stand for the longer waves that the mesh misses, so their shares, and those of the lowest frequencies, depend on the mesh.", "Tunnelling between branches is in the conductivity, and is left out of the shares of the heat and of the medians.", "An element's sites are numbered in the order in which the structure lists them.", "Wavevectors q are in the reciprocal axes of the conventional cell.", "The values leave out spin–orbit coupling.", "The remaining notes are on the crystal's structure and ground state.", "A real form can lie above another if it is made at high pressure or temperature. DFT can also misrank two forms, as r²SCAN puts rutile above anatase, and hcp Co above bcc.", "The gap of a halide in r²SCAN is typically 25 to 35% too narrow, by our tests."], "caution": "Some of these results are doubtful; see the notes after them.", "structure": {"cell": {"a": 11.754, "b": 9.912, "c": 7.68, "beta": 126.14}, "sites": [["Hf", "4e", 0, 0.2142, 0.25], ["Hf", "8f", 0.2054, 0.4287, 0.8333], ["F", "4c", 0.25, 0.25, 0], ["F", "4e", 0, 0.6072, 0.25], ["F", "8f", 0.1094, 0.2921, 0.5751], ["F", "8f", 0.1171, 0.0536, 0.4555], ["F", "8f", 0.1183, 0.3796, 0.2826], ["F", "8f", 0.1233, 0.1535, 0.1504], ["F", "8f", 0.212, 0.4706, 0.1063]], "relaxed_in": "r²SCAN", "starting_structure": "a measured one from the Crystallography Open Database"}, "values": {"conductivity_W_per_m_K": 2.7, "conductivity_by_axis_W_per_m_K": {"a": 2.8, "b": 2.7, "c": 3.2}, "principal_conductivities_W_per_m_K": [2.3, 2.7, 3.2], "isotopically_pure_conductivity_W_per_m_K": 2.7, "conductivity_in_100_nm_grains_W_per_m_K": 2.1, "conductivity_by_axis_within_one_100_nm_grain_W_per_m_K": {"a": 2.2, "b": 2.1, "c": 2.5}, "frequency_below_which_heat_is_carried_in_100_nm_grains_cm-1": {"50%": 61, "90%": 193}, "percent_of_heat_by_the_lowest_three_branches_in_100_nm_grains": 61, "lattice_thermal_diffusivity_mm2_per_s": 0.96, "isochoric_heat_capacity_MJ_per_m3_K": 2.85, "heat_carriers": {"median_free_path_nm": 35, "median_speed_km_per_s": 3.2, "median_lifetime_ps": 8.9, "percent_of_heat_capacity_that_carries_half_the_heat": 0.29}, "frequency_below_which_heat_is_carried_cm-1": {"50%": 49, "90%": 156}, "percent_of_heat_by_frequency_cm-1": {"0 to 25": 4, "25 to 50": 49, "50 to 75": 19, "75 to 100": 10, "100 to 125": 4, "125 to 150": 3, "150 to 175": 2, "175 to 200": 2, "200 to 225": 1, "225 to 250": 1, "over 250": 5}, "percent_of_heat_by_branch": {"1": 27, "2": 26, "3": 19, "4": 4, "5": 3, "6": 1, "7 to 90": 20}, "modes_that_carry_the_most_heat": [{"branch": 1, "at": "q = (0, 0, 1/7)", "equivalent_wavevectors": 2, "frequency_cm-1": 25, "speed_km_per_s": 3.2, "lifetime_ps": 44, "percent_of_heat": 4.4}, {"branch": 3, "at": "q = (1/3, 0, −1/7)", "equivalent_wavevectors": 2, "frequency_cm-1": 61, "speed_km_per_s": 6.2, "lifetime_ps": 8.9, "percent_of_heat": 4.2}, {"branch": 3, "at": "q = (0, 1/5, 0)", "equivalent_wavevectors": 2, "frequency_cm-1": 41, "speed_km_per_s": 5.9, "lifetime_ps": 15, "percent_of_heat": 4.1}, {"branch": 1, "at": "q = (0, 1/5, 0)", "equivalent_wavevectors": 2, "frequency_cm-1": 24, "speed_km_per_s": 3.5, "lifetime_ps": 39, "percent_of_heat": 3.7}, {"branch": 3, "at": "q = (0, 0, 1/7)", "equivalent_wavevectors": 2, "frequency_cm-1": 43, "speed_km_per_s": 5.5, "lifetime_ps": 12, "percent_of_heat": 3.5}, {"branch": 2, "at": "q = (0, 1/5, 1/7)", "equivalent_wavevectors": 4, "frequency_cm-1": 36, "speed_km_per_s": 3.4, "lifetime_ps": 18, "percent_of_heat": 3.3}, {"branch": 1, "at": "q = (0, 1/5, 1/7)", "equivalent_wavevectors": 4, "frequency_cm-1": 30, "speed_km_per_s": 2.8, "lifetime_ps": 26, "percent_of_heat": 3.3}, {"branch": 2, "at": "q = (0, 1/5, 0)", "equivalent_wavevectors": 2, "frequency_cm-1": 26, "speed_km_per_s": 3.7, "lifetime_ps": 30, "percent_of_heat": 3.2}], "heat_capacity_weighted_anharmonic_linewidth_percent_of_frequency": 4.0, "cubic_forces_at_classical_thermal_displacements_percent_of_harmonic": 14, "four_phonon_percent_of_heat_carrying_phonons_scattering": 9, "tunnelling_percent_of_conductivity": 27}, "ground_state": {"method": "r²SCAN", "program": "dft", "energy_above_hull_meV_per_atom": 6, "magnetic_order": "none"}, "notes_on_the_results": {"notes": ["The direction of the lowest principal value lies 10° from the normal to b and c.", "The conductivity would be 8% higher without four-phonon scattering, and unchanged in the relaxation-time approximation.", "Our own correction for the longest sound waves, which phono3py's mesh samples poorly, gives 15% of the conductivity.", "The grains' walls are taken to scatter every phonon. The conductivity in grains includes 0.74 W/(m K) of tunnelling, which was calculated again with the walls' scattering added to the modes' widths. The values by axis within one grain include tunnelling.", "Tunnelling isn't calculated again for the mean values without four-phonon scattering and with one isotope of each element, but is held at 0.73 W/(m K).", "By the fitted force constants, the lowest optical mode at Γ is 81 cm⁻¹, with 56% of its kinetic energy on Hf (40% on Hf2 and 16% on Hf1) and 44% on F (17% on F4 and 17% on F5); and the lowest mode of the waves that double the cell, at q = (1/2, 1/2, 1/2), is 39 cm⁻¹, with 90% of its kinetic energy on F (23% on F3 and 21% on F5). Under 40 cm⁻¹ the fit can be off by tens of cm⁻¹, and can hide a weak instability. A mode can be low because its atoms are heavy, so these shares needn't show which atom is held most loosely.", "At 300 K its phonons are strongly damped. Heat then also shifts their frequencies, which is left out, and can change the value by a third or more.", "A separate calculation of its harmonic spectrum, by frozen waves, found no imaginary mode at its own wavevectors.", "The remaining notes are on the crystal's structure and ground state.", "The crystal lies 6 meV per atom above another structure of this formula, one built by analogy with a form of ZrF₄, in space group P4_2/m."]}, "run_times": {"this_property": ["Drawing of randomly displaced supercells: 3 s on 4 vCPUs (Intel Xeon).", "r²SCAN single point, 68 runs: from 13 s (90 atoms, 4 k-points) to 91 s (150 atoms, 2×2×2 k-mesh) on 16 vCPUs (AMD EPYC), summing to 27 min.", "r²SCAN single point, 6 runs (90 atoms, 2 k-points): 23 to 25 s each on 4 vCPUs (AMD EPYC), summing to 2.4 min.", "r²SCAN DFPT permittivity and Born charges with their ground state (30 atoms, 3×3×3 k-mesh, further k-points of its own for the field's response): 25 s on 16 vCPUs (AMD EPYC).", "phono3py and FourPhonon, phonon Boltzmann transport with three-phonon scattering and randomly sampled four-phonon processes, after a fit of force constants to given forces (30 atoms, 210 three-phonon q-points): 9.6 min on 16 vCPUs (AMD EPYC).", "Together these used 10 vCPU-hours."]}}